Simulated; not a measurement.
{"formula": "NaLiS", "space_group": "P4/nmm", "property": "orbital make-up of the electronic states", "method": {"name": "r²SCAN, with Löwdin's projections of the states", "program": "our DFT code", "known_error": "In our tests on 61 crystals, our DFT code and VASP agreed within 0.05 eV on a centre and 1 point on a share nine times in ten, but another choice of orbitals often changes a share by 10 to 60% of itself, and typically moves a centre by 0.1 eV, or by 0.3 for an early metal's d and 0.7 for a metal's p."}, "notes": ["Our DFT code projects the states on free atoms' orbitals, made orthogonal by Löwdin's method, and our own script averages over energy, so counts and shares are approximate.", "A shell's centre is the mean energy of the middle 80% of its filled states, over all its element's atoms, and its marks are the means around their 10% and 90% points. Its count includes its share of the bonds, so a formally empty shell has one too.", "Energies are from the valence-band top, and states are counted down to −17 eV. A shell may have gaps between its marks, so its centre is a mean and needn't be a level. Weight in a distant band can pull a mark far out, and the centre too.", "The shares of the highest filled and the lowest empty state are means over any states that are degenerate with them. Those within 0.3 eV can differ, since a flatter band nearby can outweigh that state.", "The remaining notes are on the crystal's structure and ground state.", "The gap in r²SCAN is typically 20 to 30% too narrow, by our tests."], "caution": "Some of these results are doubtful; see the notes after them.", "structure": {"origin_choice": 2, "cell": {"a": 4.011, "c": 6.495}, "sites": [["Na", "2c", 0.25, 0.25, 0.3509], ["Li", "2a", 0.75, 0.25, 0], ["S", "2c", 0.25, 0.25, 0.783]], "relaxed_in": "r²SCAN", "starting_structure": "a calculated one from the Materials Project"}, "values": {"filled_shells": {"S 3p": {"electrons_per_atom": 5.4, "centre_eV": -1.21, "lower_mark_eV": -2.3, "upper_mark_eV": -0.4}}, "shares_within_0.3_eV_of_the_valence_band_top_percent": {"S 3p": 98, "the rest": 2}, "shares_within_0.3_eV_of_the_conduction_band_bottom_percent": {"S 3p": 5, "the rest": 95}, "shares_of_the_highest_filled_state_percent": {"S 3p": 99, "the rest": 1}, "shares_of_the_lowest_empty_state_percent": {"S 3p": 1, "the rest": 99}}, "ground_state": {"method": "r²SCAN", "program": "our DFT code", "energy_above_hull_meV_per_atom": 0, "magnetic_order": "none"}, "notes_on_the_results": {"notes": ["The rest of the states lies in shells that aren't named, such as most elements' outer s, or in no orbital, as between the atoms. At the conduction-band bottom it is so large that the named shells are a poor description. Most metals' empty p shells aren't projected on, so their neighbours' counts and shares take in part of that weight."]}, "run_times": {"this_property": ["Our DFT code, r²SCAN single point with density of states (6 atoms, 144 k-points, 1,764-point k-mesh for the density of states): 10 s on 4 vCPUs (AMD EPYC)."]}}